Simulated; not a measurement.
{"formula": "Ag4AuIn", "space_group": "Cmmm", "property": "orbital make-up of the electronic states", "method": {"name": "r²SCAN, with Löwdin's projections of the states", "program": "our DFT code", "known_error": "In our tests on 61 crystals, our DFT code and VASP agreed within 0.05 eV on a centre and 1 point on a share nine times in ten, but another choice of orbitals often changes a share by 10 to 60% of itself, and typically moves a centre by 0.1 eV, or by 0.3 for an early metal's d and 0.7 for a metal's p."}, "notes": ["Our DFT code projects the states on free atoms' orbitals, made orthogonal by Löwdin's method, and our own script averages over energy, so counts and shares are approximate.", "A shell's centre is the mean energy of the middle 80% of its filled states, over all its element's atoms, and its marks are the means around their 10% and 90% points. Its count includes its share of the bonds, so a formally empty shell has one too.", "Energies are from the Fermi level, and states are counted down to −12 eV, or −17 for In 5s and In 5p. A shell may have gaps between its marks, so its centre is a mean and needn't be a level. Weight in a distant band can pull a mark far out, and the centre too.", "Densities of states are of both spins, and are converged to about 5%, except beside narrow peaks and in dips. Those at the Fermi level are averaged over about 0.1 eV, so beside a steep edge they take in its tail.", "These states are calculated without spin–orbit coupling, which would split Au 5d and In 5p."], "caution": "Some of these results are doubtful; see the notes after them.", "values": {"filled_shells": {"Ag 4d": {"electrons_per_atom": 9.9, "centre_eV": -4.87, "lower_mark_eV": -6.2, "upper_mark_eV": -3.6}, "Au 5d": {"electrons_per_atom": 9.7, "centre_eV": -4.76, "lower_mark_eV": -6.2, "upper_mark_eV": -3.3}, "In 5s": {"electrons_per_atom": 1.4, "centre_eV": -5.83, "lower_mark_eV": -8.7, "upper_mark_eV": -1.1}, "In 5p": {"electrons_per_atom": 2.5, "centre_eV": -3.73, "lower_mark_eV": -6.9, "upper_mark_eV": -0.5}}, "states_at_the_fermi_level_per_eV_per_atom": 0.27, "mean_states_per_eV_per_atom_in_ranges_from_the_fermi_level": {"−1.5 to 0 eV": 0.27, "−0.3 to 0 eV": 0.27, "0 to 0.3 eV": 0.26, "0 to 1.5 eV": 0.26}, "shares_at_the_fermi_level_percent": {"In 5p": 31, "Ag 4d": 10, "In 5s": 7, "Au 5d": 4, "the rest": 48}, "states_at_the_fermi_level_per_eV_per_atom_of_its_element": {"Ag 4d": 0.043, "Au 5d": 0.07, "In 5s": 0.11, "In 5p": 0.5}}, "structure": {"cell": {"a": 4.11, "b": 12.815, "c": 4.107}, "sites": [["Ag", "4i", 0, 0.3296, 0], ["Ag", "4j", 0, 0.1687, 0.5], ["Au", "2a", 0, 0, 0], ["In", "2c", 0.5, 0, 0.5]], "relaxed_in": "r²SCAN", "starting_structure": "a calculated one from the Alexandria database"}, "ground_state": {"method": "r²SCAN", "program": "our DFT code", "energy_above_hull_meV_per_atom": 16, "magnetic_order": "none"}, "notes_on_the_results": {"notes": ["Within 1.5 eV of the Fermi level the density of states, per eV and atom and averaged over about 0.1 eV, is highest (0.29) at −0.40 eV. Within 1.5 eV of the Fermi level it is lowest (0.23) at +1.30 eV.", "The rest of the states lies in shells that aren't named, such as most elements' outer s, or in no orbital, as between the atoms. At the Fermi level it is so large that the named shells are a poor description. Most metals' empty p shells aren't projected on, so their neighbours' counts and shares take in part of that weight."]}, "run_times": {"this_property": ["Our DFT code, r²SCAN single point with density of states (6 atoms, 9×9×9 k-mesh, 4,624-point k-mesh for the density of states): 20 s on 16 vCPUs (AMD EPYC)."]}}